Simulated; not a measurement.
{"formula": "Eu2(CN2)F2", "space_group": "P-3m1", "property": "relaxed structure and formation energy", "method": {"name": "r²SCAN", "program": "dft", "known_error": "On compounds other than oxides and halides in our tests, it missed measured formation enthalpies by 0.06 eV per atom and volumes by 1.6% on average. Its competing phases and elements may have used any of our builds. Put on one zero, their energies agreed within 0.13 meV per atom in nine of ten, but about one magnetic run in fifty ended in another state."}, "notes": ["A learned potential took the relaxation's first steps, and DFT finished it. No distortion of lower symmetry was looked for, except any that an order of spins or orbitals brings, so the crystal may be unstable against one.", "The hull is built from a list of measured and predicted phases of these elements, in the same method. Most of those were relaxed by a learned potential and then loosely by DFT, which in a few left the potential's cell as it was.", "Our list of phases has no other structure of this formula, so none was compared.", "r²SCAN can make the volume of a compound of divalent Eu 5% too small.", "r²SCAN can choose the wrong magnetic order, or give one to a crystal that really has none."], "caution": "Some of these results are doubtful; see the notes after them.", "values": {"formation_energy_eV_per_atom": -2.285, "energy_above_hull_meV_per_atom": 13, "cohesive_energy_eV_per_atom": 5.62, "band_gap_eV": 0.34, "gap_is_direct": true, "least_direct_gap_eV": 0.34, "density_g_per_cm3": 5.48, "volume_Å3_per_atom": 16.52, "magnetic_order": "ferromagnetic", "kind_of_order_is_decided_in_this_method": false, "net_moment_μB_per_formula_unit": 14.0, "dimensions_of_bonding": 3, "is_polar": false, "nearest_neighbours_Å": {"C–N": 1.23, "Eu–F": 2.49}, "neighbours": {"Eu": "4 F at 2.49 Å and 3 N at 2.61 Å", "C": "2 N at 1.23 Å (180° apart)", "N": "1 C at 1.23 Å and 3 Eu at 2.61 Å", "F": "4 Eu at 2.49 Å"}, "lowest_mixture_of_other_formulas": [{"formula": "Eu4(CN2)2F5", "space_group": "P-42_1c", "share_of_atoms": 0.756, "formation_energy_eV_per_atom": -2.518}, {"formula": "Eu4C2N5", "space_group": "C2/m", "share_of_atoms": 0.185, "formation_energy_eV_per_atom": -1.008, "structure_is_by_analogy": true}, {"formula": "EuF2", "space_group": "Fm-3m", "share_of_atoms": 0.05, "formation_energy_eV_per_atom": -4.09, "structure_is_from": "the Materials Project"}, {"formula": "C", "share_of_atoms": 0.008}], "energy_above_that_mixture_meV_per_atom": 13}, "structure": {"cell": {"a": 4.012, "c": 8.296}, "sites": [["Eu", "2d", "1/3", "2/3", 0.2945], ["C", "1a", 0, 0, 0], ["N", "2c", 0, 0, 0.1486], ["F", "2d", "1/3", "2/3", 0.5948]], "relaxed_in": "r²SCAN", "before_relaxation": {"source": "a calculated one, made by putting other elements into a structure from the Materials Project or the Crystallography Open Database and relaxing it with the learned potential PET-OMat", "space_group": "P-3m1", "cell": {"a": 4.053, "c": 8.333}, "sites": [["Eu", "2d", "1/3", "2/3", 0.2943], ["C", "1a", 0, 0, 0], ["N", "2c", 0, 0, 0.1489], ["F", "2d", "1/3", "2/3", 0.5966]]}}, "notes_on_the_results": {"notes": ["Through its 3 N and 4 F, Eu shares edges with 9 Eu. That count leaves out C.", "The formation energy is relative to distorted bcc Eu (antiferromagnetic in r²SCAN), graphite, N₂ molecules and F₂ molecules.", "The magnetic order is undecided, since the lowest states are too close to rank with confidence.", "The band gap is direct, at Γ. Both edges of the gap belong to the majority spin. The valence bands are as high at a point near k = (0.1, 0.11, 0.5), to within 0.01 eV. r²SCAN puts europium's filled 4f states too high, so the real gap may be much wider than r²SCAN's. Here k is in the reciprocal axes of the conventional cell."]}, "run_times": {"relaxation_and_ground_state": ["r²SCAN single point, 14 runs (spin-polarised): from 6 s (7 atoms, 108 k-points, light settings) to 43 s (7 atoms, 450 k-points) on 4 vCPUs, summing to 4.2 min.", "r²SCAN single point, 2 runs (spin-polarised): 6 s (14 atoms, 225 k-points) and 10 s (28 atoms, 48 k-points, light settings) on 16 vCPUs.", "r²SCAN relaxation (7 atoms, 196 k-points, spin-polarised, 6 steps): 32 s on 4 vCPUs (Intel Xeon).", "r²SCAN single point with band energies (7 atoms, 450 k-points, bands at 141 k-points, spin-polarised): 12 s on 16 vCPUs (AMD EPYC).", "r²SCAN single point with band energies (7 atoms, 450 k-points, bands at 18 k-points, spin-polarised): 15 s on 4 vCPUs (AMD EPYC).", "Together these used 27 vCPU-minutes."]}}